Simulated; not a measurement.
{"formula": "CsZnF3", "space_group": "P6_3/mmc", "property": "electric field gradients and quadrupole couplings", "method": {"name": "r²SCAN", "program": "dft", "known_error": "In our tests on 74 crystals, 83 quadrupole couplings of various elements lay typically 10% from the measured ones, and within 25% four times in five, though small ones can be far off."}, "notes": ["The gradients are for atoms at rest. Vzz is the tensor's principal value of largest size. A coupling is the size of eQVzz/h, for the isotope's tabulated quadrupole moment Q (Stone, IAEA, INDC(NDS)-0833, 2021).", "The remaining notes are on the crystal's structure and ground state.", "The gap of a halide in r²SCAN is typically 25 to 35% too narrow, by our tests."], "caution": "The crystal's structure or ground state is in some doubt; see the notes after the results.", "structure": {"cell": {"a": 6.266, "c": 5.276}, "sites": [["Cs", "2c", "1/3", "2/3", 0.25], ["Zn", "2a", 0, 0, 0], ["F", "6h", 0.8568, 0.7136, 0.25]], "relaxed_in": "r²SCAN", "starting_structure": "a calculated one, made by putting other elements into a structure from the Materials Project or the Crystallography Open Database and relaxing it with the learned potential PET-OMat"}, "values": {"sites": {"Cs": {"Vzz_1e21_V_per_m2": 4.33, "asymmetry": 0.0, "isotope": "133Cs", "quadrupole_coupling_size_MHz": 0.359, "highest_NQR_line_MHz": 0.077}, "Zn": {"Vzz_1e21_V_per_m2": -2.06, "asymmetry": 0.0, "Vzz_axis": "along c", "isotope": "67Zn", "quadrupole_coupling_size_MHz": 6.08, "highest_NQR_line_MHz": 1.82}, "F": {"Vzz_1e21_V_per_m2": -5.44, "asymmetry": 0.01}}}, "ground_state": {"method": "r²SCAN", "program": "dft", "energy_above_hull_meV_per_atom": 18, "magnetic_order": "none"}, "notes_on_the_results": {"notes": ["The remaining notes are on the crystal's structure and ground state.", "The crystal lies 18 meV per atom above another structure of this formula, one from our own calculations in space group R-3m."]}, "run_times": {"this_property": ["r²SCAN single point with electric field gradients (10 atoms, 252 k-points): 12 s on 4 vCPUs (Intel Xeon)."]}}